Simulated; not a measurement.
{"formula": "Na2Tl2OBr2", "space_group": "I4/mmm", "property": "relaxed structure and formation energy", "method": {"name": "r²SCAN+rVV10", "program": "our DFT code", "known_error": "On layered crystals in our tests, it missed measured formation enthalpies by 0.08 eV per atom and volumes by 1.9% on average. Its competing phases and elements may have used any of our builds. Put on one zero, their energies agreed within 0.13 meV per atom in nine of ten, but about one magnetic run in fifty ended in another state."}, "notes": ["A learned potential took the relaxation's first steps, and DFT finished it. No distortion of lower symmetry was looked for, except any that an order of spins or orbitals brings, so the crystal may be unstable against one.", "The values with spin–orbit coupling rest on a further run, with no atom moved. All the others leave it out. In our tests on six compounds, our DFT code and VASP differed by 0.01 eV per atom on average in the coupling's effect on the formation energy.", "The hull is built from a list of measured and predicted phases of these elements, in the same method. Most of those were relaxed by a learned potential and then loosely by DFT, which in a few left the potential's cell as it was.", "Without spin–orbit coupling, which lowers free atoms of Tl, Pb, Bi and Po, the cohesive energy is too high.", "The formation energy is relative to bcc Na, hcp Tl, O₂ molecules and solid Br₂.", "Our list of phases has no other structure of this formula, so none was compared.", "The gap in r²SCAN+rVV10 is typically 20 to 30% too narrow, by our tests.", "With spin–orbit coupling a gap in r²SCAN+rVV10 is usually too narrow, so it needn't be nearer the real one than the gap without."], "structure": {"cell": {"a": 4.696, "c": 16.503}, "sites": [["Na", "4c", 0, 0.5, 0], ["Tl", "4e", 0, 0, 0.1466], ["O", "2a", 0, 0, 0], ["Br", "4e", 0, 0, 0.3823]], "relaxed_in": "r²SCAN+rVV10", "before_relaxation": {"source": "a calculated one, made by putting other elements into a structure from the Materials Project or the Crystallography Open Database and relaxing it with the learned potential PET-OMat", "space_group": "I4/mmm", "cell": {"a": 4.813, "c": 17.353}, "sites": [["Na", "4c", 0, 0.5, 0], ["Tl", "4e", 0, 0, 0.1404], ["O", "2a", 0, 0, 0], ["Br", "4e", 0, 0, 0.3844]]}}, "values": {"formation_energy_eV_per_atom": -1.235, "energy_above_hull_meV_per_atom": 85, "cohesive_energy_eV_per_atom": 3.06, "band_gap_eV": 2.66, "gap_is_direct": false, "least_direct_gap_eV": 2.74, "density_g_per_cm3": 5.75, "volume_Å3_per_atom": 25.99, "magnetic_order": "none", "formation_energy_with_spin_orbit_eV_per_atom": -1.196, "band_gap_with_spin_orbit_eV": 2.47, "least_direct_gap_with_spin_orbit_eV": 2.55, "dimensions_of_bonding": 2, "is_polar": false, "nearest_neighbours_Å": {"Na–O": 2.35, "Tl–O": 2.42, "Na–Br": 3.05}, "neighbours": {"Na": "2 O at 2.35 Å (180° apart) and 4 Br at 3.05 Å [NaO₂Br₄ octahedron, angles 79 to 101°]", "Tl": "1 O at 2.42 Å and 4 Br at 3.35 Å [1 more Br at 3.89 Å]", "O": "4 Na at 2.35 Å and 2 Tl at 2.42 Å", "Br": "4 Na at 3.05 Å and 4 Tl at 3.35 Å"}, "shortest_distances_of_other_pairs_Å": {"Na–Na": 3.32, "Na–Tl": 3.37}, "lowest_mixture_of_other_formulas": [{"formula": "NaBr", "space_group": "Fm-3m", "share_of_atoms": 0.571, "formation_energy_eV_per_atom": -1.8, "structure_is_from": "the Materials Project"}, {"formula": "Tl2O", "space_group": "R-3m", "share_of_atoms": 0.429, "formation_energy_eV_per_atom": -0.68, "structure_is_from": "the Materials Project"}], "energy_above_that_mixture_meV_per_atom": 85}, "notes_on_the_results": {"notes": ["Through its 2 O and 4 Br, Na shares faces with 4 Na and 4 Tl, edges with 2 Na, and corners with 2 Na (Na–O–Na 180°) and 8 Tl. Through its 1 O and 4 Br, Tl shares faces with 4 Na, edges with 4 Tl, and corners with 8 Na and 5 Tl (Tl–O/Br–Tl 164 to 180°).", "The strongest bonds, judged by their lengths, form layers, and the shortest contact between those is Tl–Br at 3.89 Å.", "No moments survive from a start with parallel spins.", "The band gap is indirect, from the zone-boundary point k = (0, 0, 1) to the zone-boundary point k = (0.5, 0, 0.5). The least direct gap lies at the zone-boundary point k = (0.5, 0, 0.5). Here k is in the reciprocal axes of the conventional cell."]}, "run_times": {"relaxation_and_ground_state": ["Our DFT code, r²SCAN+rVV10 single point, 2 runs (7 atoms): 4 s (36 k-points) and 11 s (75 k-points, spin-polarised) on 4 vCPUs (Intel Xeon).", "Our DFT code, r²SCAN+rVV10 relaxation (7 atoms, 75 k-points, 7 steps): 19 s on 4 vCPUs (Intel Xeon).", "Our DFT code, r²SCAN+rVV10 relaxation (7 atoms, 243 k-points, 2 steps): 5 s on 16 vCPUs (Intel Xeon).", "Our DFT code, r²SCAN+rVV10 single point with band energies, 2 runs (7 atoms, 75 k-points): 10 s (bands at 20 k-points) and 14 s (bands at 56 k-points) on 4 vCPUs (Intel Xeon).", "Our DFT code, r²SCAN+rVV10+SOC single point with band energies (7 atoms, 36 k-points, bands at 10 k-points): 10 s on 4 vCPUs (Intel Xeon).", "Our DFT code, r²SCAN+rVV10+SOC single point with band energies (7 atoms, 36 k-points, with a search for the band edges over many further k-points): 4 s on 16 vCPUs (AMD EPYC).", "Together these used 6.9 vCPU-minutes."]}}